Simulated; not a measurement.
{"film": "amorphous Ga–Zn oxide (Ga:Zn = 5:1)", "defect": "one added H", "method": "Plane-wave PAW DFT in VASP 6.6.1, with the potentials In_d, Ga_d_GW, Zn, O and H, at 450 eV, in a periodic amorphous cell of about 72 metal atoms, made self-consistent at the one k-point (¼, ¼, ¼). Each run begins with a rough one in PBEsol, which in a charged cell gives a BRMIX warning, as it starts from neutral atoms. Every run is a single point at a structure that r²SCAN relaxed in our DFT code, in a cell that a learned potential had quenched. A defect's structure is a minimum from a search about one site. It needn't be the lowest there, nor its charge the stable one. The cell has one defect for about 100 O, and a uniform background cancels any charge. Its O are matched to the perfect film's by the least movement, which also names any vacant site, and a distance from the defect is from the nearest of that site and its H. r²SCAN and LAK are meta-GGAs, and HSE06 is a screened hybrid. A hyperfine coupling, as ESR or ENDOR sees it, is between the cell's one unpaired electron and a nucleus, with the atoms at rest, scalar relativity and no spin–orbit coupling. It has an isotropic (Fermi contact) part and a dipolar one, and its principal values include both. The core's polarisation is included for O, and left out for the metals. The nuclear g-factors are 5.586 for ¹H, −0.758 for ¹⁷O, 1.231 for ¹¹⁵In, 1.344 for ⁶⁹Ga and 0.350 for ⁶⁷Zn, from PySCF's table. An atom's spin is that within its own sphere, so the atoms' spins add up to less than one, and H's small sphere holds only about 37% of a neutral H atom's. The spread is the share of the atoms over which the spin lies, by the participation ratio of their spins' sizes. The pattern's standard deviation is that in field of all the ESR lines together, resolved splittings included, from the couplings of all the cell's In, Ga and H, taken as those isotopes, over all directions, at a g of 2 and in a much greater field. It isn't one line's width, and where one nucleus gives most of it, ESR may see separate lines. In, Ga and Zn count as bonded to O within 2.65, 2.35 and 2.5 Å, and to H within 2.45, 2.2 and 2.25, and H to O within 1.3.", "film's_making": "The film is modelled by 8 cubic, periodic and stoichiometric cells of 174 atoms, with no surface and no hydrogen of their own. A learned potential cooled each from a melt, at 10 K/ps from 1,900 to 700 K, at no pressure. r²SCAN relaxed the cells to zero pressure, though a cube keeps a shear stress of about 1 GPa, and aged them: it put a vacancy (neutral, and +2) or a proton at each O, or a hydride beside each metal atom, relaxed, undid that and relaxed again, and kept any form that was over 0.04 eV lower with no O–O or metal–metal bond. A wider search can still find lower ones. A sputtered or ALD film isn't made so, and its structure may differ.", "known_errors": "Such a form is almost never the stable one, and many sites have none. Of about 2,100, 99% lay over the mean of the two neighbouring charges in HSE06, and a neutral H atom by 1.7 to 3.2 eV. In eight small radicals in r²SCAN, each element's largest principal values were on average within 3% of those of PySCF with all electrons. In another, whose spin lies in a p orbital of O, r²SCAN's isotropic part there was 50% too large, and HSE06's 4%. At a Zn with spin in its d shell, the core's term that is left out can exceed the isotropic coupling. In six defects' cells in r²SCAN, four k-points moved the largest isotropic coupling by at most 3%, though in three the gap closed, so a larger cell, which wasn't tried, might not hold the electron so. LAK's and HSE06's values are at r²SCAN's structure, and would differ at their own. No second code has repeated a film.", "lab_check": "Against the largest principal values at ten nuclei, of interstitial Zn in ZnSe, H in CaF₂, muonium in MgO and the radicals ZnH, GaO and InO, HSE06's median miss was 5%, with eight within 30%, which passes our bars of 15% and three quarters. r²SCAN's was 5%, and LAK's 6%. But the only Ga and In among them, in GaO and InO, were 46 and 68% too small in HSE06, 30 and 44% in r²SCAN, and 10 and 12% in LAK. We found no measured coupling of a vacancy, or in a film.", "series": "Hyperfine couplings: added H atoms in amorphous Ga–Zn oxide (Ga:Zn = 5:1)", "cell": {"name": "cell 4, site 165", "atoms_with_no_defect": "Ga60 Zn12 O102", "side_Å": 12.78, "film's_density_g/cm³": 5.2}, "charge": "0", "hydrogen_is": "H on metal", "electrons": "one fewer than O²⁻, OH⁻, H⁻ and H₂ need, as with a neutral H atom or a hole on O", "energy_over_the_mean_of_the_two_neighbouring_charges'_forms_(at_−1,_the_one_that_was_searched_as_H⁻_on_metal)_in_HSE06_in_dft,_which_is_positive_if_this_form_is_never_the_stable_one_eV": 2.3, "spin's_spread": {"r²SCAN": 0.024, "LAK": 0.024, "HSE06": 0.022}, "atom_with_the_most_spin_in_its_sphere": {"r²SCAN": "H 174", "LAK": "H 174", "HSE06": "H 174"}, "nuclei,_which_are_any_H_and_the_atoms_with_the_most_spin_or_contact_density": [{"nucleus": "¹H of atom 174", "neighbours_(and_how_many_O_each_metal_has)": "Zn at 1.93 Å (4 O), Ga at 2.16 Å (4 O); nearest O at 2.29 and 2.40 Å", "spin_in_s,_p_and_d": {"r²SCAN": "0.305 0.001 0.000", "LAK": "0.309 0.001 0.000", "HSE06": "0.317 0.001 0.000"}, "isotropic_coupling_MHz": {"r²SCAN": 1174, "LAK": 1181, "HSE06": 1204}, "principal_values_MHz": {"r²SCAN": [1170, 1174, 1180], "LAK": [1175, 1179, 1187], "HSE06": [1199, 1203, 1210]}}, {"nucleus": "¹⁷O of atom 89", "neighbours_(and_how_many_O_each_metal_has)": "Ga at 1.84 Å (4 O), Ga at 1.86 Å (4 O), Zn at 2.00 Å (4 O); H at 2.29 Å", "from_the_defect_Å": 2.3, "in_the_perfect_film": "Ga at 1.84 Å (4 O), Ga at 1.86 Å (4 O), Zn at 1.99 Å (4 O)", "moved_from_there_Å": 0.1, "spin_in_s,_p_and_d": {"r²SCAN": "0.007 0.075 0.000", "LAK": "0.007 0.081 0.000", "HSE06": "0.007 0.070 0.000"}, "isotropic_coupling_MHz": {"r²SCAN": -54.9, "LAK": -58.1, "HSE06": -53.1}, "principal_values_MHz": {"r²SCAN": [-39.9, -40.1, -84.8], "LAK": [-42.9, -43.1, -88.3], "HSE06": [-39.0, -39.1, -81.3]}}, {"nucleus": "¹⁷O of atom 103", "neighbours_(and_how_many_O_each_metal_has)": "Ga at 1.83 Å (4 O), Ga at 1.84 Å (5 O), Zn at 1.96 Å (4 O)", "from_the_defect_Å": 2.4, "in_the_perfect_film": "Ga at 1.83 Å (4 O), Ga at 1.83 Å (5 O), Zn at 1.94 Å (4 O)", "moved_from_there_Å": 0.04, "spin_in_s,_p_and_d": {"r²SCAN": "0.002 0.064 0.000", "LAK": "0.002 0.067 0.000", "HSE06": "0.002 0.060 0.000"}, "isotropic_coupling_MHz": {"r²SCAN": -15.4, "HSE06": -14.0}, "principal_values_MHz": {"r²SCAN": [-2.5, -2.8, -41.1], "LAK": [-6.0, -6.6, -44.1], "HSE06": [-1.7, -2.0, -38.2]}}, {"nucleus": "⁶⁷Zn of atom 67", "neighbours": "O at 1.96, 1.96, 2.00 and 2.12 Å; H at 1.93 Å; nearest metal Ga at 2.83 Å", "from_the_defect_Å": 1.93, "in_the_perfect_film": "O at 1.94, 1.95, 1.99 and 2.11 Å; nearest metal Ga at 2.83 Å", "moved_from_there_Å": 0.09, "spin_in_s,_p_and_d": {"r²SCAN": "-0.008 -0.002 0.036", "LAK": "-0.009 -0.004 0.038", "HSE06": "-0.007 0.000 0.030"}, "isotropic_coupling_MHz": {"r²SCAN": -36.8, "LAK": -36.7, "HSE06": -32.0}, "principal_values_MHz": {"r²SCAN": [-28.6, -37.0, -44.8], "LAK": [-28.2, -36.9, -45.1], "HSE06": [-24.2, -32.8, -39.1]}}, {"nucleus": "⁶⁹Ga of atom 40", "neighbours": "O at 1.82, 1.84, 1.84 and 1.90 Å; H at 2.16 Å; nearest metal Ga at 2.93 Å", "from_the_defect_Å": 2.16, "in_the_perfect_film": "O at 1.82, 1.82, 1.84 and 1.89 Å; nearest metal Ga at 2.91 Å", "moved_from_there_Å": 0.04, "spin_in_s,_p_and_d": {"r²SCAN": "-0.005 -0.002 0.011", "LAK": "-0.005 -0.003 0.011", "HSE06": "-0.005 -0.001 0.011"}, "isotropic_coupling_MHz": {"r²SCAN": -96, "LAK": -101, "HSE06": -96}, "principal_values_MHz": {"r²SCAN": [-85, -101], "LAK": [-89, -106, -107], "HSE06": [-84, -102]}}, {"nucleus": "⁶⁹Ga of atom 14", "neighbours": "O at 1.79, 1.83, 1.91 and 1.91 Å; nearest metal Ga at 2.99 Å", "from_the_defect_Å": 2.95, "in_the_perfect_film": "O at 1.78, 1.83, 1.90 and 1.91 Å; nearest metal Ga at 2.99 Å", "moved_from_there_Å": 0.03, "spin_in_s,_p_and_d": {"r²SCAN": "-0.001 -0.002 0.000", "LAK": "-0.001 -0.002 0.000", "HSE06": "-0.001 -0.002 0.000"}, "isotropic_coupling_MHz": {"r²SCAN": -17.2, "LAK": -18.6, "HSE06": -16.9}, "principal_values_MHz": {"r²SCAN": [-16.5, -17.3, -17.7], "LAK": [-17.8, -18.7, -19.2], "HSE06": [-16.3, -17.0, -17.4]}}, {"nucleus": "⁶⁹Ga of atom 11", "neighbours": "O at 1.81, 1.83, 1.85 and 1.86 Å; nearest metal Zn at 2.83 Å", "from_the_defect_Å": 2.97, "in_the_perfect_film": "O at 1.81, 1.83, 1.86 and 1.86 Å; nearest metal Zn at 2.83 Å", "moved_from_there_Å": 0.02, "spin_in_s,_p_and_d": {"r²SCAN": "-0.001 -0.001 0.001", "LAK": "-0.001 -0.002 0.001", "HSE06": "-0.001 -0.001 0.000"}, "isotropic_coupling_MHz": {"r²SCAN": -19.5, "LAK": -24.0, "HSE06": -17.0}, "principal_values_MHz": {"r²SCAN": [-18.0, -20.0, -20.4], "LAK": [-22.5, -24.4, -25.1], "HSE06": [-15.7, -17.4, -17.8]}}], "ESR_pattern's_standard_deviation_mT": {"whole": {"r²SCAN": 21.4, "LAK": 21.5, "HSE06": 21.9}, "without_the_nucleus_that_adds_most": {"r²SCAN": 4.1, "LAK": 4.3, "HSE06": 4.1}}, "run_times": ["r²SCAN single point with spin, and hyperfine couplings, in VASP (175 atoms): 2,151 s on 16 vCPUs (AMD EPYC).", "LAK single point with spin, and hyperfine couplings, in VASP (175 atoms): 2,016 s on 16 vCPUs (AMD EPYC).", "HSE06 single point with spin, and hyperfine couplings, in VASP (175 atoms): 4,162 s on 32 vCPUs (AMD EPYC)."]}